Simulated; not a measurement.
{"formula": "CaScO(AsO4)", "space_group": "C2/c", "property": "phonon spectrum", "method": {"name": "harmonic phonons by finite displacements in r²SCAN", "program": "Our DFT code for the forces and phonopy 4.13 for the interpolation, with our own scripts for the force constants and sums", "known_error": "In our tests of r²SCAN, 11 of 136 crystals with a measured structure had an imaginary mode, and in 7 crystals whose lowest mode was at 20i to 73i cm⁻¹, VASP's lay within 9 cm⁻¹ of it."}, "notes": ["The LO–TO splitting is from Born charges and ε∞ found by perturbation theory in our DFT code with r²SCAN.", "The optical frequencies at Γ are without the shift of the longitudinal modes.", "The zone's boundary is listed only where a wave doubles the cell.", "A negative frequency is an imaginary one.", "Wavevectors q are in the reciprocal axes of the conventional cell. After ≡ comes the shortest equivalent one.", "The remaining notes are on the crystal's structure and ground state.", "The gap in r²SCAN is typically 20 to 30% too narrow, by our tests."], "caution": "Some of these results are doubtful; see the notes after them.", "structure": {"cell": {"a": 6.837, "b": 9.097, "c": 7.242, "beta": 112.54}, "sites": [["Ca", "4e", 0, 0.3233, 0.25], ["Sc", "4a", 0, 0, 0], ["As", "4e", 0, 0.6745, 0.25], ["O", "4e", 0, 0.0846, 0.25], ["O", "8f", 0.1122, 0.2187, 0.6254], ["O", "8f", 0.1711, 0.4393, 0.9204]], "relaxed_in": "r²SCAN", "starting_structure": "a calculated one from the Alexandria database"}, "values": {"has_imaginary_modes": true, "most_imaginary_frequency_cm-1": -14, "most_imaginary_at": "q = (0, 1/3, 0)", "highest_frequency_cm-1": 890, "optical_frequencies_at_gamma_cm-1": [43, 82, 105, 125, 130, 131, 132, 171, 176, 190, 205, 211, 229, 240, 246, 246, 251, 258, 266, 277, 284, 289, 336, 354, 364, 385, 389, 397, 426, 438, 440, 449, 457, 521, 523, 546, 691, 778, 794, 795, 809, 817, 841, 843, 872], "highest_longitudinal_frequency_at_gamma_cm-1": 888, "frequencies_at_zone_boundary_cm-1": {"q = (1/2, 1/2, 0)": [41, 77, 86, 90, 120, 131, 131, 139, 153, 159, 169, 177, 179, 188, 199, 206, 217, 230, 236, 244, 256, 274, 282, 300, 310, 341, 342, 386, 386, 404, 416, 424, 426, 457, 467, 470, 519, 521, 572, 698, 792, 795, 814, 818, 829, 840, 852, 887], "q = (1, 0, 0) ≡ (0, 1, 0)": [52, 61, 68, 112, 115, 127, 132, 141, 152, 176, 182, 188, 197, 204, 206, 213, 219, 222, 224, 236, 252, 256, 295, 295, 304, 337, 345, 377, 389, 394, 416, 438, 442, 449, 451, 455, 524, 534, 566, 687, 804, 809, 814, 818, 829, 845, 847, 881], "q = (1/2, 1/2, 1/2)": [65, 73, 96, 108, 110, 121, 133, 153, 157, 162, 164, 174, 176, 188, 195, 201, 225, 242, 257, 263, 267, 281, 283, 293, 321, 342, 349, 370, 387, 395, 404, 421, 422, 444, 454, 456, 520, 526, 654, 686, 792, 795, 807, 824, 830, 837, 854, 890], "q = (0, 0, 1/2)": [67, 67, 70, 70, 110, 110, 124, 124, 148, 148, 180, 180, 200, 200, 212, 212, 222, 222, 254, 254, 285, 285, 301, 301, 320, 320, 365, 365, 384, 384, 410, 410, 436, 436, 449, 449, 522, 522, 684, 684, 784, 784, 805, 805, 842, 842, 882, 882], "q = (1, 0, 1/2) ≡ (0, 1, 1/2)": [80, 80, 105, 105, 128, 128, 146, 146, 160, 160, 176, 176, 185, 185, 215, 215, 219, 219, 244, 244, 262, 262, 296, 296, 334, 334, 359, 359, 393, 393, 425, 425, 429, 429, 452, 452, 519, 519, 655, 655, 807, 807, 816, 816, 832, 832, 870, 870]}, "dispersion_cm-1": {"(ζ, 0, 0)": {"ζ = 0": [0, 0, 0, 43, 82, 105, 125, 130, 131, 134, 171, 187, 196, 211, 217, 229, 240, 246, 247, 251, 258, 267, 284, 289, 336, 354, 364, 365, 385, 397, 408, 426, 438, 440, 457, 490, 521, 523, 546, 691, 794, 795, 804, 809, 841, 843, 872, 875], "ζ = 1/2*": [65, 66, 88, 94, 112, 127, 133, 141, 151, 168, 169, 173, 181, 184, 194, 196, 224, 240, 247, 247, 261, 280, 287, 302, 303, 335, 349, 371, 394, 404, 417, 420, 427, 436, 465, 472, 522, 535, 558, 699, 796, 801, 809, 814, 832, 834, 868, 875], "ζ = 1": [52, 61, 68, 112, 115, 127, 132, 141, 152, 176, 182, 188, 197, 204, 206, 213, 219, 222, 224, 236, 252, 256, 295, 295, 304, 337, 345, 377, 389, 394, 416, 438, 442, 449, 451, 455, 524, 534, 566, 687, 804, 809, 814, 818, 829, 845, 847, 881]}, "(0, ζ, 0)": {"ζ = 0": [0, 0, 0, 43, 82, 105, 127, 130, 131, 132, 171, 176, 190, 205, 211, 230, 240, 246, 251, 258, 266, 269, 277, 284, 299, 336, 355, 385, 389, 397, 426, 438, 438, 449, 457, 466, 521, 523, 595, 691, 778, 794, 809, 817, 832, 843, 872, 885], "ζ = 1/3": [-14, 46, 60, 84, 94, 97, 130, 131, 144, 150, 168, 176, 190, 199, 204, 206, 228, 237, 250, 251, 268, 277, 278, 296, 298, 340, 344, 383, 388, 404, 427, 438, 438, 441, 462, 464, 521, 522, 590, 690, 783, 797, 811, 817, 831, 843, 866, 884], "ζ = 1/2*": [8, 59, 73, 81, 96, 132, 133, 139, 158, 158, 162, 171, 185, 186, 199, 206, 220, 231, 248, 250, 269, 272, 280, 295, 304, 339, 344, 384, 388, 403, 424, 431, 438, 445, 462, 469, 520, 523, 584, 688, 787, 802, 813, 816, 830, 846, 861, 884], "ζ = 1": [52, 61, 68, 112, 115, 127, 132, 141, 152, 176, 182, 188, 197, 204, 206, 213, 219, 222, 224, 236, 252, 256, 295, 295, 304, 337, 345, 377, 389, 394, 416, 438, 442, 449, 451, 455, 524, 534, 566, 687, 804, 809, 814, 818, 829, 845, 847, 881]}, "(0, 0, ζ)": {"ζ = 0": [0, 0, 0, 43, 104, 105, 125, 130, 131, 137, 171, 182, 195, 207, 211, 229, 240, 246, 251, 252, 258, 272, 284, 289, 301, 336, 354, 364, 385, 397, 408, 426, 438, 440, 451, 457, 523, 546, 668, 691, 778, 794, 795, 809, 841, 843, 872, 887], "ζ = 1/4*": [35, 47, 56, 74, 97, 110, 124, 126, 144, 147, 163, 187, 192, 200, 207, 226, 234, 237, 249, 252, 280, 281, 283, 296, 303, 346, 346, 365, 385, 393, 403, 430, 432, 438, 450, 454, 522, 534, 673, 691, 780, 788, 800, 808, 841, 843, 876, 887], "ζ = 1/2": [67, 67, 70, 70, 110, 110, 124, 124, 148, 148, 180, 180, 200, 200, 212, 212, 222, 222, 254, 254, 285, 285, 301, 301, 320, 320, 365, 365, 384, 384, 410, 410, 436, 436, 449, 449, 522, 522, 684, 684, 784, 784, 805, 805, 842, 842, 882, 882]}}, "density_of_states": {"bin_width_cm-1": 50, "percent_of_modes": [1, 7, 10, 13, 10, 10, 6, 6, 9, 4, 4, 1, 1, 2, 0, 3, 9, 4], "percent_imaginary": "<0.1"}, "mean_frequency_cm-1": null, "zero_point_energy_meV_per_atom": null, "vibrational_entropy_J_per_K_mol_atoms": null, "isochoric_heat_capacity_J_per_K_mol_atoms": null}, "ground_state": {"method": "r²SCAN", "program": "our DFT code", "energy_above_hull_meV_per_atom": 24, "magnetic_order": "none"}, "notes_on_the_results": {"notes": ["The force constants are from frozen waves at 6 distinct wavevectors, on a superlattice that is at least 11 Å across. One more wave was calculated, where the interpolation was imaginary.", "There are imaginary modes at 1 of the 7 wavevectors that were calculated. The lowest calculated mode is 14i cm⁻¹ at q = (0, 1/3, 0). It has 40% of its kinetic energy on Ca, 34% on O, 16% on As and 11% on Sc. Ca moves furthest. So the crystal would probably distort at 0 K, unless zero-point motion prevents it. Heat can make such a structure stable, which harmonic phonons can't show.", "The sums over the modes don't count as values, since they need every mode to be real. With every imaginary mode taken as a real one of the same size, the sums over the zone give a mean frequency of 377 cm⁻¹, a zero-point energy of 70.1 meV per atom, and at 298 K an entropy of 19.8 and a heat capacity of 18.6 J/(K·mol of atoms). The lowest gap in the spectrum runs from 487 to 508 cm⁻¹.", "The dispersion's lines are in the reciprocal axes of the conventional cell, and run from Γ up to the wave that doubles the primitive cell. A point with * is interpolated, which is least sure for the lowest branches, and can make a real mode imaginary. At ζ = 0 the longitudinal modes have their shift for that direction. Here the interpolation may well make the lowest modes too soft."]}, "run_times": {"this_property": ["Our DFT code, r²SCAN single point, 32 runs (16 atoms): from 14 s to 23 s (both of those: 4×4×4 k-mesh) on 4 vCPUs (AMD EPYC), summing to 11 min.", "Our DFT code, r²SCAN single point, 106 runs: from 10 s (32 atoms, 32 k-points) to 59 s (96 atoms, 12 k-points) on 16 vCPUs, summing to 34 min.", "Our DFT code, r²SCAN DFPT permittivity and Born charges with their ground state (16 atoms, 48 k-points, further k-points of its own for the field's response): 13 s on 16 vCPUs (AMD EPYC).", "phonopy, phonon spectrum and thermal properties from given force constants (16 atoms): 5 s on 4 vCPUs (AMD EPYC).", "phonopy, phonon density of states from given force constants (16 atoms): 3 s on 4 vCPUs (AMD EPYC).", "phonopy, phonon dispersion from given force constants (16 atoms): 2 s on 4 vCPUs (AMD EPYC).", "Together these used 9.8 vCPU-hours."]}}